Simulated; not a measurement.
{"formula": "La2MgGe6", "space_group": "C2/m", "property": "relaxed structure and formation energy", "method": {"name": "r²SCAN", "program": "dft", "known_error": "On alloys and other crystals with few anions or none in our tests, it missed measured formation enthalpies by 0.05 eV per atom and volumes by 1.5% on average. Its competing phases and elements may have used any of our builds. Put on one zero, their energies agreed within 0.13 meV per atom in nine of ten, but about one magnetic run in fifty ended in another state."}, "notes": ["A learned potential took the relaxation's first steps, and DFT finished it. No distortion of lower symmetry was looked for, except any that an order of spins or orbitals brings, so the crystal may be unstable against one.", "The hull is built from a list of measured and predicted phases of these elements, in the same method. Most of those were relaxed by a learned potential and then loosely by DFT, which in a few left the potential's cell as it was.", "The states at the Fermi level are averaged over about 0.1 eV.", "A label such as Ge1 counts that element's sites, in the structure's order.", "The formation energy is relative to double hcp La, hcp Mg and diamond Ge.", "Our list of phases has no other structure of this formula, so none was compared."], "structure": {"cell": {"a": 8.543, "b": 8.999, "c": 10.827, "beta": 101.49}, "sites": [["La", "8j", 0.0837, 0.2488, 0.3328], ["Mg", "4i", 0.2072, 0, 0.8288], ["Ge", "4i", 0.0798, 0, 0.1108], ["Ge", "4i", 0.1439, 0, 0.5663], ["Ge", "4i", 0.3586, 0, 0.4251], ["Ge", "4i", 0.4755, 0, 0.1108], ["Ge", "8j", 0.2224, 0.2956, 0.8895]], "relaxed_in": "r²SCAN", "before_relaxation": {"source": "a guess, made by putting other elements into another crystal's structure, and relaxing or resizing it with learned potentials", "space_group": "C2/m", "cell": {"a": 8.651, "b": 8.99, "c": 10.737, "beta": 101.65}, "sites": [["La", "8j", 0.0836, 0.2493, 0.3342], ["Mg", "4i", 0.2094, 0, 0.8387], ["Ge", "4i", 0.0799, 0, 0.1114], ["Ge", "4i", 0.1427, 0, 0.5681], ["Ge", "4i", 0.3573, 0, 0.4279], ["Ge", "4i", 0.476, 0, 0.1115], ["Ge", "8j", 0.222, 0.2981, 0.8888]]}}, "values": {"formation_energy_eV_per_atom": -0.582, "energy_above_hull_meV_per_atom": 0, "cohesive_energy_eV_per_atom": 4.23, "band_gap_eV": 0.0, "states_at_fermi_level_per_eV_per_atom": 0.19, "unenhanced_sommerfeld_coefficient_mJ_per_K2_per_mol_of_atoms": 0.45, "density_g_per_cm3": 6.01, "volume_Å3_per_atom": 22.66, "magnetic_order": "none", "dimensions_of_bonding": 3, "is_polar": false, "nearest_neighbours_Å": {"Ge–Ge": 2.48, "Mg–Ge": 2.66, "La–Ge": 3.21}, "neighbours": {"La": "10 Ge at 3.21 to 3.42 Å and 2 Mg at 3.54 and 3.55 Å", "Mg": "5 Ge (2 at 2.66, 2 at 2.74 and 1 at 2.79 Å) and 4 La (2 at 3.54 and 2 at 3.55 Å) [4 more Ge at 3.43 to 3.51 Å]", "Ge1, Ge4 and Ge5": "3 Ge at 2.48 to 2.52 Å, 1 Mg at 2.66 to 2.74 Å and 2 La at 3.21 to 3.30 Å", "Ge2": "2 Ge at 2.59 and 2.61 Å, 1 Mg at 2.79 Å and 6 La (2 at 3.27, 2 at 3.29 and 2 at 3.34 Å)", "Ge3": "2 Ge at 2.61 and 2.63 Å (108° apart) and 6 La (4 at 3.25 and 2 at 3.42 Å)"}, "lowest_mixture_of_other_formulas": [{"formula": "La6Ge11", "space_group": "P2_1/c", "share_of_atoms": 0.63, "formation_energy_eV_per_atom": -0.808, "structure_is_from": "the Materials Project"}, {"formula": "Ge", "share_of_atoms": 0.204}, {"formula": "Mg2Ge", "space_group": "Fm-3m", "share_of_atoms": 0.167, "formation_energy_eV_per_atom": -0.351, "structure_is_from": "the Materials Project"}], "energy_above_that_mixture_meV_per_atom": -15}, "notes_on_the_results": {"notes": ["No moments survive from a start with parallel spins.", "Its electrons could fill whole bands, but these overlap the next by at least 0.79 eV."]}, "run_times": {"relaxation_and_ground_state": ["The learned potential PET-MAD, first guess at the structure, which DFT may not use (18 atoms): 14 s on 4 vCPUs (AMD EPYC).", "r²SCAN single point (18 atoms, 30 k-points, spin-polarised): 38 s on 4 vCPUs (AMD EPYC).", "r²SCAN single point, 3 runs (18 atoms): from 8 s (96 k-points, light settings) to 21 s (240 k-points) on 16 vCPUs (AMD EPYC), summing to 46 s.", "r²SCAN relaxation (18 atoms, 108 k-points, 5 steps): 22 s on 16 vCPUs (AMD EPYC).", "r²SCAN single point with band energies, 3 runs (18 atoms, 120 k-points): from 18 s (bands at 25 k-points) to 44 s (bands at 202 k-points) on 16 vCPUs (AMD EPYC), summing to 85 s.", "Together these used 44 vCPU-minutes."]}}